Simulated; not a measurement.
{"series": "H that leaves one passivated site, to end in a nearby bond (at H169, a dangling bond on C, backed by three Si) in a stack of Al₂O₃ on 4H-SiC(0001), by the charge", "what_changes": "the charge", "about": "These values are gathered from the members' own records, and the series may have further members that aren't given here. A pair of members is compared in the methods that have both. The methods disagree on it if two put it in opposite orders, each by more than any stated margin, and it's otherwise too close to tell if one is within that margin. Signs are counted likewise. A percentage is null where the mean size is within the margin. Agreement between methods doesn't show that they're right.", "quantities": [{"quantity": "the reverse barrier, in eV", "methods_and_checks": [{"for": ["no added charge"], "about": "Plane-wave PAW DFT, with waves that fade out about a cutoff of 510 eV and end at 561, the one k-point (¼, ¼, ¼) and 0.01 eV of Gaussian smearing. A learned potential proposed each route, and r²SCAN and HSE06 each relaxed its ends and its elastic band, unless a member's note says otherwise. The other hybrids are single points on HSE06's path, and the other functionals on r²SCAN's. Each member has its own lowest route, so the partner atoms can differ, as well as what the series changes. A route has a start and an end. Each is this route's own local minimum, with the reactants or the products side by side, and their lowest form can lie well under it. Against 10 measured activation energies of H₂'s reaction with dangling bonds and of the H's loss, with zero-point terms, HSE06 was 0.35 eV off on average (16% of their size). That missed our marks, but beat predicting no change between like cases. The others' mean misses were: HISS 0.36 eV (17%), r²SCAN 0.39 eV (18%). At the Si and Ge of a channel, its barriers counted from H₂ in the gas were on average 0.33 eV too low (21%), and its energies to free an H atom 0.48 eV too high (18%). Some of the measured barriers count from H₂ dissolved in the oxide, which could move that first error by 0.1 eV (6%) either way. Those are all in Si, SiGe, SiC or SiO₂, and no other material's, passivant's or step's energy was checked. On Al₂O₃ on 4H-SiC(0001): The disorder of so small a cell leaves a built-in field of about 0.9 V/nm in the film, in HSE06, which shifts its levels with depth."}, {"for": ["+1"], "about": "Plane-wave PAW DFT, with waves that fade out about a cutoff of 510 eV and end at 561, the one k-point (¼, ¼, ¼) and 0.01 eV of Gaussian smearing. A learned potential proposed each route, and r²SCAN and HSE06 each relaxed its ends and its elastic band, unless a member's note says otherwise. The other hybrids are single points on HSE06's path, and the other functionals on r²SCAN's. Each member has its own lowest route, so the partner atoms can differ, as well as what the series changes. A route has a start and an end. Each is this route's own local minimum, with the reactants or the products side by side, and their lowest form can lie well under it. Against 10 measured activation energies of H₂'s reaction with dangling bonds and of the H's loss, with zero-point terms, HSE06 was 0.35 eV off on average (16% of their size). That missed our marks, but beat predicting no change between like cases. The others' mean misses were: HISS 0.36 eV (17%), r²SCAN 0.39 eV (18%). At the Si and Ge of a channel, its barriers counted from H₂ in the gas were on average 0.33 eV too low (21%), and its energies to free an H atom 0.48 eV too high (18%). Some of the measured barriers count from H₂ dissolved in the oxide, which could move that first error by 0.1 eV (6%) either way. Those are all in Si, SiGe, SiC or SiO₂, and no other material's, passivant's or step's energy was checked. For Al₂O₃ on 4H-SiC(0001), the HSE06 barrier for holes from 4H-SiC into amorphous Al₂O₃, at its (0001) face, is 0.25 eV (14%) under one laboratory's measurement. For Al₂O₃ on 4H-SiC(0001), the HSE06 barrier for electrons from 4H-SiC into amorphous Al₂O₃, at its (0001) face, is 0.89 eV (57%) under one laboratory's measurement. On Al₂O₃ on 4H-SiC(0001): The disorder of so small a cell leaves a built-in field of about 0.9 V/nm in the film, in HSE06, which shifts its levels with depth."}], "members": [{"member": "no added charge", "note": "It breaks C5–H286 and O154–Al274. It forms C12–H286, O170–Al244, Al176–O282, O178–Al251, Al197–O278 and Al244–H286. In HSE06 and r²SCAN an atom over 5 Å away moves by over 0.4 Å between the ends, so the energies may include a change in the stack itself. The two paths differ in whether O154–Al274 and Al197–O278 change, so some of the functionals' spread may come from that.", "HSE06": 0.79, "HISS": 0.92, "r²SCAN": 0.69, "RPBE": 0.64}, {"member": "+1", "note": "It breaks C5–H286, C9–Al245 and Al188–O219. It forms C9–H286 and O219–Al245. In HSE06 and r²SCAN H286 ends on C9 alone, and not midway in a bond.", "HSE06": 2.6, "HISS": 3.01, "r²SCAN": 2.43}], "agreement": {"margin": 0.05, "all methods": {"on_each_member's_sign": {"agree": 2, "disagree": 0}, "on_each_pair's_order": {"agree": 1, "disagree": 0}}, "HISS against HSE06": {"on_each_member's_sign": {"agree": 2, "disagree": 0}, "on_each_pair's_order": {"agree": 1, "disagree": 0}, "mean_difference": 0.27, "mean_absolute_difference_as_percent_of_the_mean_size": 15.9, "mean_absolute_difference_in_changes_between_members_as_percent_of_their_mean_size": 15.5}, "r²SCAN against HSE06": {"on_each_member's_sign": {"agree": 2, "disagree": 0}, "on_each_pair's_order": {"agree": 1, "disagree": 0}, "mean_difference": -0.135, "mean_absolute_difference_as_percent_of_the_mean_size": 8.0, "mean_absolute_difference_in_changes_between_members_as_percent_of_their_mean_size": 3.9}}}, {"quantity": "the top's height over the separated reactants, with the site neutral, any molecule in the gas and any carrier at the band edge of 4H-SiC, in eV", "methods_and_checks": [{"for": ["no added charge"], "about": "Plane-wave PAW DFT, with waves that fade out about a cutoff of 510 eV and end at 561, the one k-point (¼, ¼, ¼) and 0.01 eV of Gaussian smearing. A learned potential proposed each route, and r²SCAN and HSE06 each relaxed its ends and its elastic band, unless a member's note says otherwise. The other hybrids are single points on HSE06's path, and the other functionals on r²SCAN's. Each member has its own lowest route, so the partner atoms can differ, as well as what the series changes. A route has a start and an end. Each is this route's own local minimum, with the reactants or the products side by side, and their lowest form can lie well under it. Against 10 measured activation energies of H₂'s reaction with dangling bonds and of the H's loss, with zero-point terms, HSE06 was 0.35 eV off on average (16% of their size). That missed our marks, but beat predicting no change between like cases. The others' mean misses were: HISS 0.36 eV (17%), r²SCAN 0.39 eV (18%). At the Si and Ge of a channel, its barriers counted from H₂ in the gas were on average 0.33 eV too low (21%), and its energies to free an H atom 0.48 eV too high (18%). Some of the measured barriers count from H₂ dissolved in the oxide, which could move that first error by 0.1 eV (6%) either way. Those are all in Si, SiGe, SiC or SiO₂, and no other material's, passivant's or step's energy was checked. On Al₂O₃ on 4H-SiC(0001): The disorder of so small a cell leaves a built-in field of about 0.9 V/nm in the film, in HSE06, which shifts its levels with depth."}, {"for": ["+1"], "about": "Plane-wave PAW DFT, with waves that fade out about a cutoff of 510 eV and end at 561, the one k-point (¼, ¼, ¼) and 0.01 eV of Gaussian smearing. A learned potential proposed each route, and r²SCAN and HSE06 each relaxed its ends and its elastic band, unless a member's note says otherwise. The other hybrids are single points on HSE06's path, and the other functionals on r²SCAN's. Each member has its own lowest route, so the partner atoms can differ, as well as what the series changes. A route has a start and an end. Each is this route's own local minimum, with the reactants or the products side by side, and their lowest form can lie well under it. Against 10 measured activation energies of H₂'s reaction with dangling bonds and of the H's loss, with zero-point terms, HSE06 was 0.35 eV off on average (16% of their size). That missed our marks, but beat predicting no change between like cases. The others' mean misses were: HISS 0.36 eV (17%), r²SCAN 0.39 eV (18%). At the Si and Ge of a channel, its barriers counted from H₂ in the gas were on average 0.33 eV too low (21%), and its energies to free an H atom 0.48 eV too high (18%). Some of the measured barriers count from H₂ dissolved in the oxide, which could move that first error by 0.1 eV (6%) either way. Those are all in Si, SiGe, SiC or SiO₂, and no other material's, passivant's or step's energy was checked. For Al₂O₃ on 4H-SiC(0001), the HSE06 barrier for holes from 4H-SiC into amorphous Al₂O₃, at its (0001) face, is 0.25 eV (14%) under one laboratory's measurement. For Al₂O₃ on 4H-SiC(0001), the HSE06 barrier for electrons from 4H-SiC into amorphous Al₂O₃, at its (0001) face, is 0.89 eV (57%) under one laboratory's measurement. On Al₂O₃ on 4H-SiC(0001): The disorder of so small a cell leaves a built-in field of about 0.9 V/nm in the film, in HSE06, which shifts its levels with depth."}], "members": [{"member": "no added charge", "note": "It breaks C5–H286 and O154–Al274. It forms C12–H286, O170–Al244, Al176–O282, O178–Al251, Al197–O278 and Al244–H286. In HSE06 and r²SCAN an atom over 5 Å away moves by over 0.4 Å between the ends, so the energies may include a change in the stack itself. The two paths differ in whether O154–Al274 and Al197–O278 change, so some of the functionals' spread may come from that.", "HSE06": 3.14, "HISS": 3.38, "r²SCAN": 3.06, "RPBE": 2.94}, {"member": "+1", "note": "It breaks C5–H286, C9–Al245 and Al188–O219. It forms C9–H286 and O219–Al245. In HSE06 and r²SCAN H286 ends on C9 alone, and not midway in a bond.", "HSE06": 2.94, "HISS": 2.86, "r²SCAN": 3.2}], "agreement": {"margin": 0.05, "all methods": {"on_each_member's_sign": {"agree": 2, "disagree": 0}, "on_each_pair's_order": {"agree": 0, "disagree": 1}}, "HISS against HSE06": {"on_each_member's_sign": {"agree": 2, "disagree": 0}, "on_each_pair's_order": {"agree": 1, "disagree": 0}, "mean_difference": 0.08, "mean_absolute_difference_as_percent_of_the_mean_size": 5.3, "mean_absolute_difference_in_changes_between_members_as_percent_of_their_mean_size": 160.0}, "r²SCAN against HSE06": {"on_each_member's_sign": {"agree": 2, "disagree": 0}, "on_each_pair's_order": {"agree": 0, "disagree": 1}, "mean_difference": 0.09, "mean_absolute_difference_as_percent_of_the_mean_size": 5.6, "mean_absolute_difference_in_changes_between_members_as_percent_of_their_mean_size": 170.0}}}]}